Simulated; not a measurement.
{"formula": "Zr2RuPdSb2", "space_group": "I-42d", "property": "piezoelectric response", "method": {"name": "r²SCAN, from the Berry phases and stresses of strained cells, the Born charges and the vibrations at Γ, at 0 K", "program": "dft", "known_error": "In our tests of r²SCAN on three crystals like wurtzite, d₃₃ was 2 to 20% from the measured one, and a soft crystal's coefficients, or those whose electrons' and atoms' parts largely cancel, can be much further off."}, "notes": ["The coefficients are the independent ones of one domain, in Voigt's notation, with x along a and y in the plane of a and b. e is for a held strain, and d for a free crystal. Both change sign in the inverted crystal.", "The values leave out spin–orbit coupling."], "caution": "The crystal's structure or ground state is in some doubt; see the notes after the results.", "values": {"largest_longitudinal_e_C_per_m2": 0.45, "largest_longitudinal_d_pC_per_N": 3.4, "largest_shear_d_pC_per_N": 7.3, "size_of_hydrostatic_d_pC_per_N": 0.0, "largest_longitudinal_g_mV_m_per_N": 15.7, "largest_thickness_coupling_k2_percent": 0.4, "largest_shear_thickness_coupling_k2_percent": 1.2, "largest_clamped_film_e31f_C_per_m2": 0.51, "largest_harvesting_figure_GPa": 1.2, "e_C_per_m2": {"e14": 0.35, "e36": 0.48}, "d_pC_per_N": {"d14": 5.2, "d36": 7.3}, "elastic_constants_GPa": {"C11": 218, "C12": 101, "C13": 101, "C33": 223, "C44": 67.3, "C66": 65.4}}, "structure": {"cell": {"a": 6.336, "c": 12.638}, "sites": [["Zr", "8d", 0.2443, 0.25, 0.125], ["Ru", "4a", 0, 0, 0], ["Pd", "4b", 0, 0, 0.5], ["Sb", "8d", 0.7559, 0.25, 0.125]], "relaxed_in": "r²SCAN", "starting_structure": "a calculated one from the Open Quantum Materials Database"}, "ground_state": {"method": "r²SCAN", "program": "dft", "energy_above_hull_meV_per_atom": 0, "magnetic_order": "none"}, "notes_on_the_results": {"notes": ["The longitudinal e is largest in size along (x, y, z) = (0.58, 0.58, 0.58), at +0.45 C/m². Of that, +0.19 comes from the electrons with the atoms held, and +0.26 from the atoms' shifts, to which the vibration at 175 cm⁻¹ (36% Zr, 36% Ru and 22% Sb, by kinetic energy) gives +0.22.", "A plate's most nearly longitudinal thickness vibration has a coupling k² of up to 0.4%, with the plate's normal along (x, y, z) = (0.58, 0.58, 0.57). Along it, the static permittivity with the cell held is 24.1, and the stiffness against stretching is 229 GPa. A shear thickness vibration's k² is up to 1.2%, with the normal along (x, y, z) = (0.71, 0.00, 0.70). Its motion is along (x, y, z) = (0.00, 1.00, 0.00), with an e of 0.41 C/m² in size and a stiffness at zero field of 66.3 GPa. The static permittivity along that normal is 24.3.", "In a film that its substrate holds in the plane, the transverse coefficient e₃₁,f, which is the charge on its faces for a stretch in the plane, is up to 0.51 C/m² in size, with the film's normal along (x, y, z) = (0.43, 0.43, 0.79). With that normal, e₃₁,f is −0.51 C/m² for a stretch along (x, y, z) = (0.71, −0.71, 0.00), against −0.10 for one across that. Of the −0.51, −0.20 comes from the electrons with the atoms held, and −0.31 from the atoms' shifts, to which the vibration at 181 cm⁻¹ (59% Sb, 28% Zr and 10% Ru, by kinetic energy) gives −0.19. The harvesting figure e₃₁,f²/ε is up to 1.2 GPa, with the normal along (x, y, z) = (0.44, 0.44, 0.78), where the film's relative permittivity is 24.6.", "In size, the largest longitudinal d is 3.4 pC/N, along (x, y, z) = (0.58, 0.58, 0.58). The largest voltage coefficient g of a plate with electrodes on its faces, which is d over the free crystal's permittivity, both along its normal, is 15.7 mV m/N, along (x, y, z) = (0.58, 0.58, 0.57). The largest shear coefficient of any cut is 7.3 pC/N in size, with the field along c, and the shear in the plane normal to the field. The crystal isn't polar, so an equal pressure on all sides gives no polarisation.", "The remaining notes are on the crystal's structure and ground state.", "Without spin–orbit coupling, a narrow gap in r²SCAN of a compound of Sb, Te, Hg or Tl can be too wide as well as too narrow."]}, "run_times": {"this_property": ["r²SCAN DFPT Γ-point phonons, permittivity and Born charges with their ground state (12 atoms, 5×5×5 k-mesh, further k-points of its own for the field's response): 1.9 min on 16 vCPUs (Intel Xeon).", "r²SCAN single point with Berry-phase polarisation, 3 runs (12 atoms, 6×6×6 k-mesh): 53 to 81 s each on 4 vCPUs (Intel Xeon), summing to 3.5 min.", "r²SCAN single point with Berry-phase polarisation, 2 runs (12 atoms, 6×6×6 k-mesh): 31 to 33 s each on 16 vCPUs (Intel Xeon).", "Together these used 62 vCPU-minutes."]}}